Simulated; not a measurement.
{"formula": "LaRuSn", "space_group": "Pnma", "property": "relaxed structure and formation energy", "method": {"name": "r²SCAN", "program": "dft", "known_error": "On alloys and other crystals with few anions or none in our tests, it missed measured formation enthalpies by 0.05 eV per atom and volumes by 1.5% on average. Its competing phases and elements may have used any of our builds. Put on one zero, their energies agreed within 0.13 meV per atom in nine of ten, but about one magnetic run in fifty ended in another state."}, "notes": ["The values with spin–orbit coupling rest on a further run, with no atom moved. All the others leave it out.", "The hull is built from a list of measured and predicted phases of these elements, in the same method. Most of those were relaxed by a learned potential and then loosely by DFT, which in a few left the potential's cell as it was.", "In our tests the cohesive energies of 22 transition metals missed by 0.4 eV per atom on average, and a compound carries its elements' errors in proportion.", "The states at the Fermi level are averaged over about 0.1 eV.", "The formation energy is relative to double hcp La, hcp Ru and grey Sn.", "r²SCAN puts grey tin, the reference for Sn, about 0.1 eV per atom too far below white tin, the metal (against the real difference in Mehl et al., arXiv:2010.07168). So a metal's formation energy can be about 0.1 eV too high for each Sn atom, as our fit to measured intermetallics also finds, with a wide scatter. That changes its energy above the hull only where elemental Sn is a competing phase."], "structure": {"cell": {"a": 7.35, "b": 4.91, "c": 7.713}, "sites": [["La", "4c", 0.0449, 0.25, 0.1729], ["Ru", "4c", 0.2659, 0.25, 0.9364], ["Sn", "4c", 0.144, 0.25, 0.5942]], "relaxed_in": "r²SCAN", "before_relaxation": {"source": "a calculated one from the Alexandria database", "space_group": "Pnma", "cell": {"a": 7.348, "b": 4.86, "c": 7.834}, "sites": [["La", "4c", 0.0407, 0.25, 0.1761], ["Ru", "4c", 0.2647, 0.25, 0.9267], ["Sn", "4c", 0.1477, 0.25, 0.5877]]}}, "values": {"formation_energy_eV_per_atom": -0.564, "energy_above_hull_meV_per_atom": 62, "cohesive_energy_eV_per_atom": 5.06, "band_gap_eV": 0.0, "states_at_fermi_level_per_eV_per_atom": 0.66, "unenhanced_sommerfeld_coefficient_mJ_per_K2_per_mol_of_atoms": 1.56, "density_g_per_cm3": 8.56, "volume_Å3_per_atom": 23.2, "magnetic_order": "none", "formation_energy_with_spin_orbit_eV_per_atom": -0.563, "band_gap_with_spin_orbit_eV": 0.0, "states_at_fermi_level_with_spin_orbit_per_eV_per_atom": 0.66, "dimensions_of_bonding": 3, "is_polar": false, "nearest_neighbours_Å": {"La–Ru": 2.44, "Ru–Sn": 2.79}, "neighbours": {"La": "6 Ru (1 at 2.44 and 5 at 3.46 to 3.64 Å), 6 Sn at 3.33 to 3.60 Å and 4 La (2 at 3.69 and 2 at 3.86 Å)", "Ru": "5 La (1 at 2.44, 2 at 3.46 and 2 at 3.48 Å) and 4 Sn (2 at 2.79 and 2 at 2.82 Å)", "Sn": "4 Ru (2 at 2.79 and 2 at 2.82 Å), 6 La at 3.33 to 3.60 Å and 2 Sn at 3.55 Å"}, "lowest_mixture_of_other_formulas": [{"formula": "LaSn", "space_group": "Cmcm", "share_of_atoms": 0.667, "formation_energy_eV_per_atom": -0.919, "structure_is_from": "the Materials Project"}, {"formula": "Ru", "share_of_atoms": 0.333}], "energy_above_that_mixture_meV_per_atom": 49}, "notes_on_the_results": {"notes": ["DFT reaches this structure both by itself and after a learned potential has taken the relaxation's first steps. No distortion of lower symmetry was looked for, except any that an order of spins or orbitals brings, so the crystal may be unstable against one.", "The crystal lies 62 meV per atom above another structure of this formula, one built by analogy with a form of CeRuSn, in space group C2/m. That structure has a formation energy of −0.627 eV per atom and 24.1 Å³ per atom, and is listed with 6 atoms in its primitive cell. On its own mesh of k-points, that structure's gap is zero in r²SCAN.", "No lower state came from starting with parallel or opposed spins."]}, "run_times": {"relaxation_and_ground_state": ["The learned potential PET-MAD, first guess at the structure, which DFT may not use (12 atoms): 11 s on 4 vCPUs (AMD EPYC).", "r²SCAN single point, 8 runs (12 atoms): from 16 s (128 k-points, light settings) to 80 s (128 k-points, spin-polarised, light settings) on 4 vCPUs (Intel Xeon), summing to 5.1 min.", "r²SCAN single point, 4 runs: from 17 s (12 atoms, 320 k-points) to 25 s (24 atoms, 64 k-points, spin-polarised, light settings) on 16 vCPUs (Intel Xeon), summing to 81 s.", "r²SCAN relaxation (12 atoms, 144 k-points, 6 steps): 17 s on 16 vCPUs (Intel Xeon).", "r²SCAN relaxation (12 atoms, 54 k-points, 5 steps): 18 s on 4 vCPUs (Intel Xeon).", "r²SCAN single point with band energies (12 atoms, 160 k-points, bands at 174 k-points): 12 s on 16 vCPUs (AMD EPYC).", "r²SCAN single point with density of states (12 atoms, 64 k-points, 512-point k-mesh for the density of states): 17 s on 16 vCPUs (Intel Xeon).", "r²SCAN+SOC single point with density of states (12 atoms, 64 k-points, 512-point k-mesh for the density of states): 35 s on 16 vCPUs (AMD EPYC).", "Together these used 66 vCPU-minutes."]}}